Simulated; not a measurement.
{"formula": "Ba2CdAmO6", "space_group": "Fm-3m", "property": "band gap", "method": {"name": "HSE06, without phonons or spin–orbit coupling", "program": "our DFT code", "known_error": "We have no test on such magnets, and in our tests on four magnetic dioxides of actinides HSE06 missed the measured gap by 0.3 eV on average."}, "notes": ["Whether the gap is direct is judged in the zone of the magnetic cell, which is twice as large as the crystal's primitive cell and folds its bands.", "With americium this gap may depend on the code: in our one test, of its diiodide, VASP's was 0.4 eV narrower than our DFT code's.", "Spin–orbit coupling, which is left out, splits a partly filled f shell, and may change this gap markedly.", "The remaining notes are on the crystal's structure and ground state.", "Nearly all the compounds of Am from which the hull is built are copies of like elements' compounds, so a missing competing phase is likelier than usual.", "A partly filled 5f shell has several states in r²SCAN, and a calculation can end in one that is up to 0.1 eV per atom above the lowest, with another gap and another ranking of the magnetic orders. In our tests against measurement, r²SCAN bound trivalent americium too weakly, by about 0.8 eV for each Am atom, and tetravalent by 0.4. So it can make americium divalent where it really isn't.", "r²SCAN puts the filled 5f levels of americium too high and the empty ones too low, so the real gap may be much wider than r²SCAN's, as it was by 1.5 to 2 eV in our tests of three dioxides.", "r²SCAN can choose the wrong magnetic order, or give one to a crystal that really has none."], "caution": "The crystal's structure or ground state is in some doubt; see the notes after the results.", "values": {"band_gap_eV": 2.37, "gap_type": "indirect", "least_direct_gap_eV": 2.41, "band_gap_with_spin_orbit_eV": null}, "structure": {"cell": {"a": 8.578}, "sites": [["Ba", "8c", 0.25, 0.25, 0.25], ["Cd", "4a", 0, 0, 0], ["Am", "4b", 0.5, 0.5, 0.5], ["O", "24e", 0.2607, 0, 0]], "relaxed_in": "r²SCAN", "starting_structure": "a guess, made by putting other elements into another crystal's structure, with its cell estimated from like compounds, by learned potentials and a fit to DFT's volumes"}, "ground_state": {"method": "r²SCAN", "program": "our DFT code", "energy_above_hull_meV_per_atom": 0, "band_gap_eV": 0.59, "band_gap_with_spin_orbit_eV": 0.47, "magnetic_order": "antiferromagnetic"}, "notes_on_the_results": {"notes": ["HSE06 with spin–orbit coupling isn't set up here for magnets. The change that the coupling makes in r²SCAN would leave a gap of 2.25 eV, but what it does to this partly filled shell there needn't hold in HSE06.", "The remaining notes are on the crystal's structure and ground state.", "The ground state's moments on americium are the spins alone, without the orbital moments that spin–orbit coupling brings. The real moments on americium, and their order, may be quite different, or they may vanish.", "A distortion to a lower symmetry strains the crystal by up to 0.7% and shifts atoms by up to 0.05 Å, which is averaged out in the structure that is given."]}, "run_times": {"this_property": ["Our DFT code, HSE06 single point, 2 runs (20 atoms, 32 k-points, spin-polarised): 3.9 to 4.8 min each on 16 vCPUs (Intel Xeon).", "Our DFT code, PBEsol+U single point, 2 runs (20 atoms, 8 k-points, spin-polarised): 15 to 23 s each on 4 vCPUs (Intel Xeon).", "Our DFT code, PBEsol+U search for the lowest filling of the orbitals (20 atoms, 8 k-points, spin-polarised, light settings): 58 s on 4 vCPUs (Intel Xeon).", "Together these used 2.4 vCPU-hours."]}}